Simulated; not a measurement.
{"formula": "AgIn5O8", "space_group": "F-43m", "property": "lattice thermal conductivity", "of": {"temperature_K": 300}, "method": {"name": "the phonons' Boltzmann equation with three-phonon, four-phonon and isotope scattering but none by electrons, and wave-like tunnelling between branches, on forces from r²SCAN", "program": "The DFT code, phono3py 4.13 and FourPhonon 1.3, with our own scripts for the force constants", "known_error": "In our test on six metals, against the lattice's part in published calculations that have the electrons' scattering, three came within 15% and three were about 2 to 4 times too high, and four carbides and nitrides that we checked for their high values were 4 to 9 times too high."}, "notes": ["The crystal is taken as perfectly ordered, and any mixing of its elements on one kind of site, as in a solid solution, would usually lower the conductivity, and greatly if their masses differ widely.", "The conductivity is a mean over directions, for the perfect lattice as it is at 0 K, whether or not that survives to this temperature.", "The force constants were fitted to the forces in 56 randomly displaced supercells, without the long-range forces of Born charges, which need a gap.", "In r²SCAN the crystal has no gap, or one of under 0.1 eV. Heat that electrons carry, which is most of a good metal's, is left out, and so is their scattering of phonons. In our test, InAs, InSb and black phosphorus, whose calculated gaps are under 0.1 eV, came within 13% of their measured conductivities. Cu, TiC and θ-TaN came within 15% of the lattice's part in published calculations that have that scattering, but W was 4 times as high. Al was about 2 to 3.5 times as high as published even without it. TiN, HfN, TaC and NbC, which were checked for their high values, were 4 to 9 times as high as published lattice parts.", "The strongest bonds set the cubic forces' share, which says little of a loosely held atom.", "The carriers' medians are weighted by the heat that each mode carries, and that of the free path needn't be the product of the other two. These medians follow whichever modes still carry the heat, so more scattering can raise them.", "Branches are counted from the lowest at each wavevector.", "The phonons' mesh has 729 wavevectors, and a listed mode's share of the heat is that of all its equivalent wavevectors together. The modes nearest Γ also stand for the longer waves that the mesh misses, so their shares, and those of the lowest frequencies, depend on the mesh.", "Tunnelling between branches is in the conductivity, and is left out of the shares of the heat and of the medians.", "An element's sites are numbered in the order in which the structure lists them.", "The heat capacity and the diffusivity too are the vibrations' alone.", "The supercells' electrons are smeared by 0.2 eV, which weakens any anomaly that comes from the Fermi surface.", "Wavevectors q are in the reciprocal axes of the conventional cell.", "The remaining notes are on the crystal's structure and ground state.", "r²SCAN puts Cu's and Ag's filled d levels too high, so such a compound's gap is typically 0.8 to 1.5 eV too narrow, and can close."], "structure": {"cell": {"a": 9.195}, "sites": [["Ag", "4a", 0, 0, 0], ["In", "4c", 0.25, 0.25, 0.25], ["In", "16e", 0.6274, 0.6274, 0.6274], ["O", "16e", 0.3841, 0.3841, 0.3841], ["O", "16e", 0.8594, 0.8594, 0.8594]], "relaxed_in": "r²SCAN", "starting_structure": "a calculated one from the Alexandria database"}, "values": {"conductivity_W_per_m_K": 2.2, "isotopically_pure_conductivity_W_per_m_K": 2.2, "conductivity_in_100_nm_grains_W_per_m_K": 1.8, "frequency_below_which_heat_is_carried_in_100_nm_grains_cm-1": {"50%": 104, "90%": 259}, "percent_of_heat_by_the_lowest_three_branches_in_100_nm_grains": 38, "lattice_thermal_diffusivity_mm2_per_s": 0.88, "isochoric_heat_capacity_MJ_per_m3_K": 2.44, "heat_carriers": {"median_free_path_nm": 5.1, "median_speed_km_per_s": 2.0, "median_lifetime_ps": 3.0, "percent_of_heat_capacity_that_carries_half_the_heat": 2.5}, "frequency_below_which_heat_is_carried_cm-1": {"50%": 76, "90%": 222}, "percent_of_heat_by_frequency_cm-1": {"0 to 50": 43, "50 to 100": 14, "100 to 150": 17, "150 to 200": 11, "200 to 250": 6, "250 to 300": 2, "300 to 350": 2, "350 to 400": 2, "over 400": 3}, "percent_of_heat_by_branch": {"1": 14, "2": 19, "3": 16, "4": 3, "5": 2, "6": 4, "7 to 42": 43}, "modes_that_carry_the_most_heat": [{"branch": 3, "at": "q = (1/9, 1/9, 1/9)", "equivalent_wavevectors": 8, "frequency_cm-1": 37, "speed_km_per_s": 5.0, "lifetime_ps": 10, "percent_of_heat": 5.8}, {"branch": 1, "at": "q = (1/9, 1/9, 1/9)", "equivalent_wavevectors": 8, "frequency_cm-1": 15, "speed_km_per_s": 2.0, "lifetime_ps": 62, "percent_of_heat": 5.6}, {"branch": 2, "at": "q = (1/9, 1/9, 1/9)", "equivalent_wavevectors": 8, "frequency_cm-1": 15, "speed_km_per_s": 2.0, "lifetime_ps": 62, "percent_of_heat": 5.6}, {"branch": 3, "at": "q = (2/9, 0, 0)", "equivalent_wavevectors": 6, "frequency_cm-1": 41, "speed_km_per_s": 4.9, "lifetime_ps": 14, "percent_of_heat": 5.5}, {"branch": 1, "at": "q = (2/9, 0, 0)", "equivalent_wavevectors": 6, "frequency_cm-1": 19, "speed_km_per_s": 2.1, "lifetime_ps": 37, "percent_of_heat": 2.7}, {"branch": 2, "at": "q = (2/9, 0, 0)", "equivalent_wavevectors": 6, "frequency_cm-1": 19, "speed_km_per_s": 2.1, "lifetime_ps": 37, "percent_of_heat": 2.7}, {"branch": 2, "at": "q = (1/3, 1/9, 1/9)", "equivalent_wavevectors": 24, "frequency_cm-1": 30, "speed_km_per_s": 2.2, "lifetime_ps": 9.3, "percent_of_heat": 2.1}, {"branch": 1, "at": "q = (2/9, 2/9, 0)", "equivalent_wavevectors": 12, "frequency_cm-1": 23, "speed_km_per_s": 2.0, "lifetime_ps": 18, "percent_of_heat": 1.9}], "heat_capacity_weighted_anharmonic_linewidth_percent_of_frequency": 2.6, "cubic_forces_at_classical_thermal_displacements_percent_of_harmonic": 19, "four_phonon_percent_of_heat_carrying_phonons_scattering": 9, "tunnelling_percent_of_conductivity": 14}, "ground_state": {"method": "r²SCAN", "program": "dft", "energy_above_hull_meV_per_atom": 113, "magnetic_order": "none"}, "notes_on_the_results": {"notes": ["The conductivity would be 10% higher without four-phonon scattering, and unchanged in the relaxation-time approximation.", "Our own correction for the longest sound waves, which phono3py's mesh samples poorly, gives 10% of the conductivity.", "The grains' walls are taken to scatter every phonon. The conductivity in grains includes 0.30 W/(m K) of tunnelling, which was calculated again with the walls' scattering added to the modes' widths.", "Tunnelling isn't calculated again for the mean values without four-phonon scattering and with one isotope of each element, but is held at 0.30 W/(m K).", "By the fitted force constants, the lowest optical mode at Γ is 71 cm⁻¹, with 91% of its kinetic energy on In (91% on In2); and the lowest mode of the waves that double the cell, at L, is 39 cm⁻¹, moving the atoms mostly across the wavevector, with 56% of its kinetic energy on In (50% on In2), 33% on Ag and 11% on O. Under 40 cm⁻¹ the fit can be off by tens of cm⁻¹, and can hide a weak instability. A mode can be low because its atoms are heavy, so these shares needn't show which atom is held most loosely.", "A separate calculation of its harmonic spectrum, by frozen waves, found no imaginary mode at its own wavevectors."]}, "run_times": {"this_property": ["Drawing of randomly displaced supercells: 1 s on 4 vCPUs (Intel Xeon).", "r²SCAN single point, 60 runs: from 12 s (42 atoms, 36 k-points) to 2.1 min (70 atoms, 3×3×3 k-mesh) on 16 vCPUs, summing to 38 min.", "phono3py and FourPhonon, phonon Boltzmann transport with three-phonon scattering and randomly sampled four-phonon processes, after a fit of force constants to given forces (14 atoms, 729 three-phonon q-points): 1.7 min on 16 vCPUs (AMD EPYC).", "Together these used 11 vCPU-hours."]}}